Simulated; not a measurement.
{"property": "hyperfine couplings of a paramagnetic defect, as ESR and ENDOR would see them", "host": "diamond", "formula": "C", "defect": "B on a site of C next to O on a site of C", "symbol": "B_C–O_C", "charge": -2, "spin_S": "1/2", "method": "Every coupling is calculated by DFT, and not measured, in the plane-wave PAW program VASP 6.6.1 (a patched build), with the tensors as in Szász, Hornos, Marsman and Gali (Phys. Rev. B 88, 075202). Each is under its method's name: the screened hybrid HSE06; DD-PBE0, an unscreened hybrid with a share of 1/ε∞ = 0.173 of exact exchange (with ε∞ from r²SCAN in our DFT code); the meta-GGA r²SCAN; or the GGA PBEsol. With less exact exchange a trapped carrier tends to spread further. The cell has 216 sites, on r²SCAN's lattice from our DFT code, with the Γ point alone, a cutoff of 400 eV and the PAW files B, C and O. The starting structure and the spin came from an earlier search over sites, shapes and spins, in r²SCAN and HSE06 in our DFT code. HSE06 relaxed it at that spin, aiming at forces under 0.05 eV/Å. Each method was then made self-consistent at that one structure and spin, from HSE06's orbitals. The contact term includes VASP's perturbative term for the core's polarisation at B, C and O, which VASP finds with a GGA's potential in every method. The calculation is scalar-relativistic, with no spin–orbit coupling, and so has no g shift and no orbital term. It has no vibrations either. Nuclear spins, moments and abundances are from EasySpin's table, after Stone (IAEA INDC(NDS)-0658 and 0650).", "lab_check": "For nuclei other than transition-metal guests' own, the method passed its check against 73 measured couplings of 45 centres: HSE06's median error in a coupling's size was 7%, with 65 within 30%. DD-PBE0's was 7%, r²SCAN's 10% and PBEsol's 19%. HSE06's median error in 16 measured quadrupole couplings' sizes was 8%, and 58 of 71 centres had the point group of their source's model. Signs weren't checked, and many of the measured values were read from abstracts or from others' tables. Another 8 measured centres have no finished calculation.", "known_error": "In tests in HSE06 on a few centres, the largest coupling of the atom with the most spin changed by up to 7% in a cell twice as large (5 centres, in SiC, AlN, Si₃N₄ and HfO₂), by up to 3% with a higher cutoff and finer grids (9 centres), and by under 1% when relaxed further (10). In the first two of those tests, weaker couplings changed by up to 11% and 6%. All of those were at the Γ point. For five more centres in smaller cells of InGaZnO₄, In₂O₃ and ZnO, three of them at a mean-value point, the higher cutoff and finer grids changed none by over 4%. In narrower gaps the spin reaches further, and the errors are larger: for Se⁺ in Si, in PBEsol, 512 sites on a mesh changed the nearest Si's coupling by about 20%, and a weaker one by over a factor of two. Each PAW file was tested on a few small radicals or free ions, against all-electron X2C in PySCF in the same functional, with the coupling's operator by our own code. Each isotope below has VASP's error in a for the worst test with s-like spin, and for the worst with pure p or d spin, whose a comes from polarisation alone, where there was such a test. Those errors are percentages of the all-electron HSE06 value, and a positive one lies on the side away from zero. With p or d spin, much of r²SCAN's and PBEsol's difference from HSE06 in a is this error in the core's treatment, so b and the atoms' spins compare the functionals more fairly. The field gradients weren't tested in that way. Quadrupole couplings of B, Zn, Ga, Ge and In may be somewhat off. Searching 61 defects again, with three times the random moves, found a lower state at 7 of their 183 stable charges (4%).", "definitions": "Couplings are for H = S·A·I, with the state's whole spin S, and include the sign of the isotope's magnetic moment. The isotropic part a is the contact term. The axial part b is half of the dipolar principal value of largest size, so an axial tensor has a + 2b along its axis and a − b across it. At g = 2, 28.0 MHz splits a line by 1 mT. Vzz is the electric field gradient's principal value of largest size, and η is |Vxx − Vyy|/|Vzz|. In the methods other than HSE06, b and Vzz are from the principal values whose axes lie nearest to HSE06's. An atom's spin is the net spin, in electrons, of all the space that is nearer to it than to any other atom, so a vacancy's is shared among its neighbours. The parts by angular momentum are those within its PAW sphere, which misses much of a diffuse orbital and can take in some of a neighbour's. Places are in Å from the defect's middle. They and the axes are in the Cartesian frame of the primitive cell below. A small v is a vacancy.", "structure_in_HSE06": {"in_words": "One B lies on a 4-fold site of C, with 1 O at 1.44 Å and 3 C at 1.57 to 1.61 Å. One O lies 0.40 Å from a 4-fold site of C, with 1 C at 1.34 Å and 1 B at 1.44 Å. Those two atoms are 1.44 Å apart.", "atoms_as_element_x_y_z_spin": ["B 0.29 -0.50 0.43 0.00", "O -0.29 0.50 -0.43 0.12", "C 0.33 1.28 -1.33 0.00", "C 1.16 0.40 1.38 0.00", "C 1.15 -1.45 -0.48 0.00", "C -0.71 -1.40 1.32 0.00", "C -1.73 1.40 0.61 0.57", "C -1.74 -0.69 -1.48 0.11"]}, "spin_on_all_atoms_by_element": {"HSE06": {"B": 0.0, "C": 0.88, "O": 0.12}, "DD-PBE0": {"B": 0.0, "C": 0.88, "O": 0.12}, "r²SCAN": {"B": 0.0, "C": 0.89, "O": 0.12}, "PBEsol": {"B": 0.0, "C": 0.89, "O": 0.11}}, "isotopes": {"¹⁷O": {"I": "5/2", "γ/2π_MHz/T": -5.774, "Q_barn": -0.0256, "natural_abundance_percent": 0.038, "tests_on_radicals": {"with s-like spin": {"all_electron_a_in_HSE06_MHz": -275, "VASP's_error_percent": {"HSE06": 3, "r²SCAN": 15, "PBEsol": 6}}, "with pure p spin": {"all_electron_a_in_HSE06_MHz": -58.8, "VASP's_error_percent": {"HSE06": 5, "r²SCAN": 69, "PBEsol": 19}}, "VASP's_error_in_b_in_HSE06_percent": 2}}, "¹¹B": {"I": "3/2", "γ/2π_MHz/T": 13.663, "Q_barn": 0.04059, "natural_abundance_percent": 80.1, "tests_on_radicals": {"with s-like spin": {"all_electron_a_in_HSE06_MHz": 375, "VASP's_error_percent": {"HSE06": 1, "r²SCAN": 2, "PBEsol": 4}}, "with pure p spin": {"all_electron_a_in_HSE06_MHz": -22.0, "VASP's_error_percent": {"HSE06": 99, "r²SCAN": -81, "PBEsol": 5}}, "VASP's_error_in_b_in_HSE06_percent": 2}}, "¹³C": {"I": "1/2", "γ/2π_MHz/T": 10.708, "natural_abundance_percent": 1.07, "tests_on_radicals": {"with s-like spin": {"all_electron_a_in_HSE06_MHz": 288, "VASP's_error_percent": {"HSE06": 1, "r²SCAN": 9, "PBEsol": 5}}, "with pure p spin": {"all_electron_a_in_HSE06_MHz": 83.2, "VASP's_error_percent": {"HSE06": 5, "r²SCAN": 40, "PBEsol": 19}}, "VASP's_error_in_b_in_HSE06_percent": 3}}}, "about_the_shells": "No symmetry was imposed on the runs. The approximate point group has those of the crystal's operations that keep the nearby atoms within 0.07 Å (0.2 Å in a flexible network, if its bonds match), and the main spins and their couplings within 15%, in HSE06 or on a mesh if one was run. Spins and tensors are averaged over it, since the supercell and its k-point often have less symmetry than the defect. Where they split like nuclei by more than that, the group found is too low. A shell is the nuclei of one element that lie about as far from the defect's middle and whose principal values match within about 5% of the largest, by symmetry or by chance. Its values are their mean, and its place, neighbours and axis are those of one of them. Only the defect's own atoms, those with the most spin and the most strongly coupled are given, and none that lies nearly as close to the defect's image in the next cell. The values are for one frozen structure, whose spin can be gathered on fewer atoms than ESR finds. A real centre that hops or tunnels between like distortions shows their average, and one on another of the host's sites may differ.", "approximate_point_group": "C1", "shells": [{"nucleus": "¹⁷O", "count": 1, "role": "the defect's own", "place_Å": "-0.29 0.50 -0.43", "from_the_nearest_atom_with_the_most_spin_Å": 1.99, "neighbours": "1 C at 1.34 Å and 1 B at 1.44 Å", "spin_on_each_atom": {"HSE06": 0.122, "DD-PBE0": 0.121, "r²SCAN": 0.115, "PBEsol": 0.114}, "spin_in_its_sphere_in_HSE06": {"s": 0.011, "p": 0.097}, "isotropic_a_MHz": {"HSE06": -99.5, "DD-PBE0": -82.9, "r²SCAN": -108, "PBEsol": -44.5}, "core's_part_of_a_in_HSE06_MHz": 16.6, "axial_b_MHz": {"HSE06": -19.7, "DD-PBE0": -19.4, "r²SCAN": -17.9, "PBEsol": -17.7}, "principal_values_in_HSE06_MHz": [-139, -82.6, -77.1], "axis_of_b_in_HSE06": "-0.46 0.65 0.60", "quadrupole_coupling_eQVzz/h_MHz": {"HSE06": -10.6, "DD-PBE0": -10.4, "r²SCAN": -10.4, "PBEsol": -9.65}, "η_in_HSE06": 0.55}, {"nucleus": "¹¹B", "count": 1, "role": "the defect's own", "place_Å": "0.29 -0.50 0.43", "from_the_nearest_atom_with_the_most_spin_Å": 2.77, "neighbours": "1 O at 1.44 Å and 3 C at 1.57 to 1.61 Å", "spin_on_each_atom": {"HSE06": 0.0, "DD-PBE0": 0.0, "r²SCAN": 0.0, "PBEsol": 0.0}, "spin_in_its_sphere_in_HSE06": {"p": -0.001}, "isotropic_a_MHz": {"HSE06": -2.25, "DD-PBE0": -2.11, "r²SCAN": -2.48, "PBEsol": -1.67}, "core's_part_of_a_in_HSE06_MHz": 0.1, "axial_b_MHz": {"HSE06": 1.19, "DD-PBE0": 1.14, "r²SCAN": 1.11, "PBEsol": 0.96}, "principal_values_in_HSE06_MHz": [-3.82, -3.06, 0.13], "axis_of_b_in_HSE06": "-0.62 0.71 -0.33", "quadrupole_coupling_eQVzz/h_MHz": {"HSE06": 1.6, "DD-PBE0": 1.61, "r²SCAN": 1.67, "PBEsol": 1.62}, "η_in_HSE06": 0.27}, {"nucleus": "¹³C", "count": 1, "role": "the one with the most spin in HSE06", "place_Å": "-1.73 1.40 0.61", "neighbours": "3 C at 1.47 to 1.49 Å", "spin_on_each_atom": {"HSE06": 0.574, "DD-PBE0": 0.537, "r²SCAN": 0.573, "PBEsol": 0.408}, "spin_in_its_sphere_in_HSE06": {"s": 0.038, "p": 0.372}, "isotropic_a_MHz": {"HSE06": 187, "DD-PBE0": 171, "r²SCAN": 223, "PBEsol": 123}, "core's_part_of_a_in_HSE06_MHz": -81.2, "axial_b_MHz": {"HSE06": 68.2, "DD-PBE0": 64.3, "r²SCAN": 70.3, "PBEsol": 48.6}, "principal_values_in_HSE06_MHz": [324, 119, 119], "axis_of_b_in_HSE06": "0.59 -0.57 -0.57"}, {"nucleus": "¹³C", "count": 1, "place_Å": "-1.74 -0.69 -1.48", "from_the_nearest_atom_with_the_most_spin_Å": 2.95, "neighbours": "3 C at 1.45 to 1.47 Å", "spin_on_each_atom": {"HSE06": 0.113, "DD-PBE0": 0.137, "r²SCAN": 0.117, "PBEsol": 0.198}, "spin_in_its_sphere_in_HSE06": {"s": 0.009, "p": 0.073}, "isotropic_a_MHz": {"HSE06": 48.7, "DD-PBE0": 53.6, "r²SCAN": 51.8, "PBEsol": 64.4}, "core's_part_of_a_in_HSE06_MHz": -15.5, "axial_b_MHz": {"HSE06": 13.9, "DD-PBE0": 16.7, "r²SCAN": 14.6, "PBEsol": 23.4}, "principal_values_in_HSE06_MHz": [76.4, 34.9, 34.8], "axis_of_b_in_HSE06": "0.55 0.59 0.59"}, {"nucleus": "¹³C", "count": 1, "place_Å": "-3.37 1.25 2.25", "from_the_nearest_atom_with_the_most_spin_Å": 2.33, "neighbours": "4 C at 1.53 to 1.55 Å", "spin_on_each_atom": {"HSE06": 0.036, "DD-PBE0": 0.034, "r²SCAN": 0.036, "PBEsol": 0.029}, "spin_in_its_sphere_in_HSE06": {"s": 0.007, "p": 0.018}, "isotropic_a_MHz": {"HSE06": 47.2, "DD-PBE0": 44.9, "r²SCAN": 49.7, "PBEsol": 38.2}, "core's_part_of_a_in_HSE06_MHz": -2.91, "axial_b_MHz": {"HSE06": 3.8, "DD-PBE0": 3.61, "r²SCAN": 3.91, "PBEsol": 2.84}, "principal_values_in_HSE06_MHz": [54.8, 43.5, 43.2], "axis_of_b_in_HSE06": "-0.58 0.59 0.55"}, {"nucleus": "¹³C", "count": 1, "place_Å": "-3.37 3.05 0.45", "from_the_nearest_atom_with_the_most_spin_Å": 2.33, "neighbours": "4 C at 1.53 to 1.55 Å", "spin_on_each_atom": {"HSE06": 0.032, "DD-PBE0": 0.031, "r²SCAN": 0.032, "PBEsol": 0.026}, "spin_in_its_sphere_in_HSE06": {"s": 0.006, "p": 0.016}, "isotropic_a_MHz": {"HSE06": 41.5, "DD-PBE0": 39.5, "r²SCAN": 43.6, "PBEsol": 33.7}, "core's_part_of_a_in_HSE06_MHz": -2.57, "axial_b_MHz": {"HSE06": 3.4, "DD-PBE0": 3.23, "r²SCAN": 3.48, "PBEsol": 2.53}, "principal_values_in_HSE06_MHz": [48.3, 38.3, 37.9], "axis_of_b_in_HSE06": "0.59 -0.56 -0.58"}, {"nucleus": "¹³C", "count": 1, "place_Å": "-2.48 0.38 1.35", "from_the_nearest_atom_with_the_most_spin_Å": 1.47, "neighbours": "4 C at 1.47 to 1.55 Å", "spin_on_each_atom": {"HSE06": -0.005, "DD-PBE0": -0.003, "r²SCAN": -0.008, "PBEsol": 0.003}, "spin_in_its_sphere_in_HSE06": {"s": -0.004, "p": -0.018}, "isotropic_a_MHz": {"HSE06": -27.2, "DD-PBE0": -24.1, "r²SCAN": -27.2, "PBEsol": -15.6}, "core's_part_of_a_in_HSE06_MHz": 3.5, "axial_b_MHz": {"HSE06": 1.03, "DD-PBE0": 1.03, "r²SCAN": 1.05, "PBEsol": 0.93}, "principal_values_in_HSE06_MHz": [-28.5, -28.0, -25.1], "axis_of_b_in_HSE06": "0.50 0.68 -0.54"}, {"nucleus": "¹³C", "count": 1, "place_Å": "-2.47 2.15 -0.42", "from_the_nearest_atom_with_the_most_spin_Å": 1.47, "neighbours": "4 C at 1.47 to 1.55 Å", "spin_on_each_atom": {"HSE06": -0.005, "DD-PBE0": -0.004, "r²SCAN": -0.008, "PBEsol": 0.002}, "spin_in_its_sphere_in_HSE06": {"s": -0.004, "p": -0.018}, "isotropic_a_MHz": {"HSE06": -26.1, "DD-PBE0": -22.9, "r²SCAN": -25.8, "PBEsol": -14.2}, "core's_part_of_a_in_HSE06_MHz": 3.44, "axial_b_MHz": {"HSE06": 0.97, "DD-PBE0": 0.98, "r²SCAN": 1.0, "PBEsol": 0.92}, "principal_values_in_HSE06_MHz": [-27.4, -26.7, -24.2], "axis_of_b_in_HSE06": "0.51 -0.59 0.63"}], "agreement_between_methods": {"about": "Each is against HSE06. The overlap is 1 − Σ|s − s′|/Σ(|s| + |s′|) over all atoms, and is 1 where their spins are the same. The counts and the mean are over the shells above that have a principal value of 5 MHz or more in HSE06, and the mean is of the changes' sizes, in the principal value whose axis lies nearest to that of HSE06's largest.", "DD-PBE0": {"overlap_of_the_atoms'_spins": 0.96, "shells_with_the_same_sign_of_a": "7 of 7", "same_strongest_shell": true, "mean_change_in_the_largest_principal_value_percent": 9}, "r²SCAN": {"overlap_of_the_atoms'_spins": 0.98, "shells_with_the_same_sign_of_a": "7 of 7", "same_strongest_shell": true, "mean_change_in_the_largest_principal_value_percent": 5}, "PBEsol": {"overlap_of_the_atoms'_spins": 0.81, "shells_with_the_same_sign_of_a": "7 of 7", "same_strongest_shell": true, "mean_change_in_the_largest_principal_value_percent": 35}}, "host_crystal": {"space_group": "Fd-3m", "primitive_cell_Å": ["0.0000 1.7799 -1.7799", "-1.7799 -1.7799 0.0000", "0.0000 1.7799 1.7799"], "supercell_matrix": [[-3, 0, 3], [-3, 0, -3], [-3, -6, -3]], "nearest_image_Å": 10.7}, "run_times": ["a rough start in PBEsol or PBEsol+U, an HSE06 relaxation, and the couplings in HSE06 and then in the three other methods, in VASP (216 atoms): 4,557 s on 16 vCPUs (AMD EPYC)."]}